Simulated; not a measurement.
{"formula": "Ag5(PO4)Se", "space_group": "P4/nmm", "property": "point defect", "of": {"defect": "Sr on Ag's site", "site": ["Ag", "2c", 0.25, 0.25, 0.0308]}, "method": {"name": "HSE06 supercell at one k-point, with the atoms held where r²SCAN left them after a search in PBEsol, and corrected for its size", "program": "VASP 6.6.1, with our DFT code for the band gap and the permittivities, and pydefect 0.10.1 for the correction"}, "notes": ["Charges from +1 to −1 were calculated, in a supercell of 66 atoms whose images lie 9.7 Å apart. There, at one mean-value k-point, away from Γ, VASP relaxed eleven defect structures with PBEsol, and then, with r²SCAN, the best at each charge that the defect held. A relaxation stops, often at its first step in the second functional, once it is predicted to gain under 4 meV more in the first or 8 meV in the second, and that gain is counted. One that runs out of steps may have up to 50 meV left. The size correction (after Kumagai and Oba) uses a static permittivity of 10.4 to 15.1 by axis. Of two sites it is on the one that is lowest at a charge of +1, by 1.13 eV in PBEsol. Its other charges were started only there, and on another site its levels may differ.", "Only the nearest neighbours are listed, so longer bonds may be left out.", "A shallow level's depth isn't the hybrid's own, since the model takes its mass and permittivity from the study in r²SCAN.", "The remaining notes are on the crystal's structure and ground state.", "r²SCAN puts Cu's and Ag's filled d levels too high, so such a compound's gap is typically 0.8 to 1.5 eV too narrow, and can close."], "caution": "Some of these results are doubtful; see the notes after them.", "structure": {"origin_choice": 2, "cell": {"a": 6.872, "c": 7.29}, "sites": [["Ag", "2c", 0.25, 0.25, 0.0308], ["Ag", "8j", 0.032, 0.032, 0.3053], ["P", "2a", 0.75, 0.25, 0], ["O", "8i", 0.25, 0.5656, 0.8775], ["Se", "2c", 0.25, 0.25, 0.5082]], "relaxed_in": "r²SCAN", "starting_structure": "a calculated one from the Materials Project"}, "values": {"host_band_gap_eV": 1.35, "stable_charges": [1, 0], "further_charges_may_be_stable": true, "transition_levels": [{"charges": "+1/0", "above_valence_band_eV": 1.33, "below_conduction_band_eV": 0.02, "kind": "shallow donor"}]}, "ground_state": {"method": "r²SCAN", "program": "our DFT code", "energy_above_hull_meV_per_atom": 0, "magnetic_order": "none"}, "notes_on_the_results": {"notes": ["VASP then ran HSE06 on two of the defect's structures and on the perfect cell, with the atoms held. Those are the states that were stable in r²SCAN or might become so, and the hybrid hasn't tested any other charge. The valence-band top is the perfect cell's highest level, moved by r²SCAN's step from its k-point to the true top, and the gap of 1.4 eV is HSE06's by our DFT code.", "As the Fermi level rises through the gap, the defect's charge goes from +1 to 0. (+1/0) is shallow: no deeper state of its electron was found, and a hydrogen-like model with a calculated band mass of 0.29 free-electron masses binds it by roughly 0.023 eV. No negative state was found to be stable in the gap.", "Counting from the valence-band top, the study from r²SCAN's energies, in the same gap, has (+1/0) shallow, about 0.023 eV from the conduction-band bottom by a hydrogen-like model.", "At a charge of +1, it has 4 O at 2.42 Å, where Ag had 4 O at 2.44 Å and 4 Ag at 2.91 Å (of which 4 Ag are now 3.29 Å away).", "In HSE06 some of the charge is in a band at a charge of 0, so that state is left out.", "At a charge of −1 the extra electrons spread widely from each of the search's usual starting structures that settled in PBEsol, whose conduction band lies too low. So four distorted starting structures were relaxed again at a k-point where that band lies 0.51 eV higher. None gave a settled structure with those electrons localised in the gap. A DX centre isn't ruled out.", "These further numbers aren't settled. A state at a charge of 0 isn't counted, since some of the charge is in a band. If it is counted, then by HSE06's own states, at +1 and 0, (+1/0) lies 0.44 eV inside the conduction band. The energy of so spread an electron depends on the cell. At its one k-point, the perfect crystal's lowest empty level lies 0.67 eV above the conduction-band bottom, and the electron gains up to 0.13 eV by exchange with itself."], "on_the_method": {"known_error": "Twenty donors' levels were 0.13 eV from measured ones on average, but the eight deeper than 0.1 eV were 0.3 off and the worst 1.2."}}, "run_times": {"this_property": ["Our DFT code, r²SCAN single point (22 atoms, 36 k-points): 24 s on 4 vCPUs (Intel Xeon).", "Our DFT code, HSE06 single point with band energies (22 atoms, 54 k-points, bands at 1 k-point): 3.4 min on 16 vCPUs (Intel Xeon).", "Our DFT code, r²SCAN single point with band energies (22 atoms, 54 k-points, bands at 4 k-points): 37 s on 4 vCPUs (Intel Xeon).", "Our DFT code, r²SCAN DFPT Γ-point phonons, permittivity and Born charges with their ground state (22 atoms, 5×5×5 k-mesh, 8×8×8 k-mesh for the density and further k-points of its own for the field's response): 18 s on one H100 GPU.", "pydefect, finite-size charge corrections, 11 runs: 2 to 3 s each on 4 vCPUs, summing to 23 s.", "Its runs, timed or not, include those on the perfect crystal, and the semilocal search for the defect's structures."]}}